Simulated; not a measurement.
{"formula": "UPt2", "space_group": "Cmcm", "property": "orbital make-up of the electronic states", "method": {"name": "r²SCAN, with Löwdin's projections of the states", "program": "our DFT code", "known_error": "In our tests on 61 crystals, our DFT code and VASP agreed within 0.05 eV on a centre and 1 point on a share nine times in ten, but another choice of orbitals often changes a share by 10 to 60% of itself, and typically moves a centre by 0.1 eV, or by 0.3 for an early metal's d and 0.7 for a metal's p."}, "notes": ["Our DFT code projects the states on free atoms' orbitals, made orthogonal by Löwdin's method, and our own script averages over energy, so counts and shares are approximate.", "A shell's centre is the mean energy of the middle 80% of its filled states, over all its element's atoms, and its marks are the means around their 10% and 90% points. Its count includes its share of the bonds, so a formally empty shell has one too.", "Energies are from the Fermi level, and states are counted down to −12 eV, or −17 for U 6d. A shell may have gaps between its marks, so its centre is a mean and needn't be a level. Weight in a distant band can pull a mark far out, and the centre too.", "In reality the 5f states of U are much changed by spin–orbit coupling and by correlation, which are left out, so their figures are only a rough guide.", "Densities of states are of both spins, and are converged to about 5%, except beside narrow peaks and in dips. Those at the Fermi level are averaged over about 0.1 eV, so beside a steep edge they take in its tail.", "The rest of the states lies in shells that aren't named, such as most elements' outer s, or in no orbital, as between the atoms. Most metals' empty p shells aren't projected on, so their neighbours' counts and shares take in part of that weight.", "The d shell of U is wide enough to take in part of the neighbours' states, so its weight in the filled states and at the Fermi level can be too high.", "These states are calculated without spin–orbit coupling, which would split Pt 5d.", "The remaining notes are on the crystal's structure and ground state.", "A real form can lie above another if it is made at high pressure or temperature. DFT can also misrank two forms, as r²SCAN puts rutile above anatase, and hcp Co above bcc.", "A partly filled 5f shell has several states in r²SCAN, and a calculation can end in one that is up to 0.1 eV per atom above the lowest, with another gap and another ranking of the magnetic orders. In our tests, r²SCAN's volumes for metals with moments on uranium ran from 4% too small to 7% too large.", "DFT can miss strong correlation in the 5f bands of uranium, so the real states at the Fermi level may be quite different.", "r²SCAN can give a metal moments that are too large, or that the real one lacks, and can choose the wrong order."], "caution": "The crystal's structure or ground state is in some doubt; see the notes after the results.", "structure": {"cell": {"a": 4.14, "b": 10.014, "c": 5.697}, "sites": [["U", "4c", 0, 0.3296, 0.25], ["Pt", "4a", 0, 0, 0], ["Pt", "4c", 0, 0.6341, 0.25]], "relaxed_in": "r²SCAN", "starting_structure": "a measured one from the Crystallography Open Database"}, "values": {"filled_shells": {"U 6d": {"electrons_per_atom": 2.7, "centre_eV": -3.48, "lower_mark_eV": -5.9, "upper_mark_eV": -0.6}, "U 5f": {"electrons_per_atom": 2.9, "centre_eV": -0.98, "lower_mark_eV": -3.6, "upper_mark_eV": -0.2}, "Pt 5d": {"electrons_per_atom": 8.8, "centre_eV": -3.64, "lower_mark_eV": -5.4, "upper_mark_eV": -1.7}}, "states_at_the_fermi_level_per_eV_per_atom": 0.61, "mean_states_per_eV_per_atom_in_ranges_from_the_fermi_level": {"−1.5 to 0 eV": 0.97, "−0.3 to 0 eV": 1.02, "0 to 0.3 eV": 0.83, "0 to 1.5 eV": 1.39}, "shares_at_the_fermi_level_percent": {"U 5f": 60, "U 6d": 18, "Pt 5d": 12, "the rest": 10}, "states_at_the_fermi_level_per_eV_per_atom_of_its_element": {"U 6d": 0.33, "U 5f": 1.09, "Pt 5d": 0.11}}, "ground_state": {"method": "r²SCAN", "program": "our DFT code", "energy_above_hull_meV_per_atom": 45, "magnetic_order": "antiferromagnetic"}, "notes_on_the_results": {"notes": ["Within 1.5 eV of the Fermi level the density of states, per eV and atom and averaged over about 0.1 eV, is highest (3.07) at the upper end of that range. Within 1.5 eV of the Fermi level it is lowest (0.52) at the lower end of that range.", "The remaining notes are on the crystal's structure and ground state.", "Its volume ends 6% larger than in the measured structure from which it began, which is beyond the usual error.", "The crystal lies 45 meV per atom above another structure of this formula, one built by analogy with a form of ThPt₂, in space group I4/mmm.", "The ground state's moments on uranium are the spins alone, without the orbital moments that spin–orbit coupling brings. The real moments on uranium, and their order, may be quite different, and in many such metals they vanish.", "Spin–orbit coupling takes the ground state's density of states at the Fermi level from 0.61 to 0.87 per eV per atom. So large a change may come from a sharp peak, and is then unreliable."]}, "run_times": {"this_property": ["Our DFT code, r²SCAN single point with density of states (24 atoms, 120 k-points, 672-point k-mesh for the density of states, spin-polarised): 9.8 min on 16 vCPUs (AMD EPYC)."]}}